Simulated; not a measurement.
{"formula": "Sc4AuGa12", "space_group": "Im-3m", "property": "relaxed structure and formation energy", "method": {"name": "r²SCAN", "program": "dft", "known_error": "On alloys and other crystals with few anions or none in our tests, it missed measured formation enthalpies by 0.05 eV per atom and volumes by 1.5% on average. Its competing phases and elements may have used any of our builds. Put on one zero, their energies agreed within 0.13 meV per atom in nine of ten, but about one magnetic run in fifty ended in another state."}, "notes": ["A learned potential took the relaxation's first steps, and DFT finished it. No distortion of lower symmetry was looked for, except any that an order of spins or orbitals brings, so the crystal may be unstable against one.", "The values with spin–orbit coupling rest on a further run, with no atom moved. All the others leave it out.", "The hull is built from a list of measured and predicted phases of these elements, in the same method. Most of those were relaxed by a learned potential and then loosely by DFT, which in a few left the potential's cell as it was.", "In our tests the cohesive energies of 22 transition metals missed by 0.4 eV per atom on average, and a compound carries its elements' errors in proportion.", "The states at the Fermi level are averaged over about 0.1 eV.", "A label such as Ga1 counts that element's sites, in the structure's order.", "The formation energy is relative to hcp Sc (ferromagnetic in r²SCAN, unlike the real metal; the moments lower that metal by about 40 meV per Sc atom), fcc Au and α-Ga.", "Our list of phases has no other structure of this formula, so none was compared."], "values": {"formation_energy_eV_per_atom": -0.478, "energy_above_hull_meV_per_atom": 35, "cohesive_energy_eV_per_atom": 3.63, "band_gap_eV": 0.0, "states_at_fermi_level_per_eV_per_atom": 0.37, "unenhanced_sommerfeld_coefficient_mJ_per_K2_per_mol_of_atoms": 0.88, "density_g_per_cm3": 6.84, "volume_Å3_per_atom": 17.33, "magnetic_order": "none", "formation_energy_with_spin_orbit_eV_per_atom": -0.483, "band_gap_with_spin_orbit_eV": 0.0, "states_at_fermi_level_with_spin_orbit_per_eV_per_atom": 0.37, "dimensions_of_bonding": 3, "is_polar": false, "nearest_neighbours_Å": {"Au–Ga": 2.55, "Ga–Ga": 2.67, "Sc–Ga": 2.96}, "neighbours": {"Sc": "12 Ga (6 at 2.96 and 6 at 3.00 Å) [distorted cuboctahedron]", "Au": "6 Ga at 2.55 Å [octahedron]", "Ga1": "8 Ga (4 at 2.67 and 4 at 2.96 Å) and 4 Sc at 2.96 Å [cuboctahedron]", "Ga2": "1 Au at 2.55 Å, 4 Ga at 2.67 Å and 4 Sc at 3.00 Å"}, "shortest_distances_of_other_pairs_Å": {"Sc–Au": 3.63}, "lowest_mixture_of_other_formulas": [{"formula": "ScGa3", "space_group": "Pm-3m", "share_of_atoms": 0.824, "formation_energy_eV_per_atom": -0.513, "structure_is_from": "the Materials Project"}, {"formula": "AuGa2", "space_group": "Fm-3m", "share_of_atoms": 0.088, "formation_energy_eV_per_atom": -0.225, "structure_is_from": "the Materials Project"}, {"formula": "ScAuGa", "space_group": "Imm2", "share_of_atoms": 0.088, "formation_energy_eV_per_atom": -0.805, "structure_is_by_analogy": true}], "energy_above_that_mixture_meV_per_atom": 35}, "structure": {"cell": {"a": 8.383}, "sites": [["Sc", "8c", 0.25, 0.25, 0.25], ["Au", "2a", 0, 0, 0], ["Ga", "12d", 0.25, 0, 0.5], ["Ga", "12e", 0.3036, 0, 0]], "relaxed_in": "r²SCAN", "before_relaxation": {"source": "a guess, made by putting other elements into a known structure and scaling its cell", "space_group": "Im-3m", "cell": {"a": 8.443}, "sites": [["Sc", "8c", 0.25, 0.25, 0.25], ["Au", "2a", 0, 0, 0], ["Ga", "12d", 0.25, 0, 0.5], ["Ga", "12e", 0.3043, 0, 0]]}}, "notes_on_the_results": {"notes": ["No moments survive from a start with parallel spins."]}, "run_times": {"relaxation_and_ground_state": ["The learned potential PET-MAD, first guess at the structure, which DFT may not use (17 atoms): 16 s on 4 vCPUs (Intel Xeon).", "r²SCAN single point, 4 runs (17 atoms): from 10 s (5×5×5 k-mesh, light settings) to 20 s (7×7×7 k-mesh) on 4 vCPUs (Intel Xeon), summing to 65 s.", "r²SCAN relaxation (17 atoms, 5×5×5 k-mesh, 5 steps): 14 s on 16 vCPUs (Intel Xeon).", "r²SCAN single point with band energies (17 atoms, 6×6×6 k-mesh, bands at 47 k-points): 23 s on 16 vCPUs (Intel Xeon).", "r²SCAN single point with density of states (17 atoms, 4×4×4 k-mesh, 8×8×8 k-mesh for the density of states): 26 s on 4 vCPUs (Intel Xeon).", "r²SCAN+SOC single point with density of states (17 atoms, 4×4×4 k-mesh, 8×8×8 k-mesh for the density of states): 44 s on 16 vCPUs (AMD EPYC).", "Together these used 29 vCPU-minutes."]}}